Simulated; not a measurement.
{"formula": "RbKCdF4", "space_group": "I4mm", "property": "effective masses", "method": {"name": "r²SCAN without spin–orbit coupling or phonons, as the bare bands' conductivity masses, averaged over each edge's carriers at 300 K", "program": "The DFT code and BoltzTraP2 26.3.1", "known_error": "In our tests against HSE06 with spin–orbit coupling, r²SCAN's mean masses were 8% off for the electrons of 12 semiconductors and 13% off for the holes of nine, which were mostly too light."}, "notes": ["A carrier's mass is the harmonic mean over directions.", "The distance to the next band is the least at one k-point, among the states within 0.1 eV of the edge.", "Values are capped at 50 mₑ. A heavier mass is only rough, and the interpolation's noise can make it far too light.", "Coordinates of k are in the reciprocal axes of the conventional cell.", "The remaining notes are on the crystal's structure and ground state.", "The gap of a halide in r²SCAN is typically 25 to 35% too narrow, by our tests."], "values": {"electron_mass_mₑ": 0.54, "electron_masses_by_direction_mₑ": {"in the ab plane": 0.52, "along c": 0.59}, "electron_density_of_states_mass_mₑ": 0.54, "effective_density_of_conduction_states_at_300_K_per_cm3": 9.9e+18, "conduction_bottom_at": "Γ", "distance_to_the_next_conduction_band_eV": 3.0, "hole_mass_mₑ": 1.4, "hole_masses_by_direction_mₑ": {"in the ab plane": 0.94, "along c": "over 50"}, "hole_density_of_states_mass_mₑ": 3.2, "effective_density_of_valence_states_at_300_K_per_cm3": 1.5e+20, "valence_top_at": "zone-boundary point k = (0.5, 0.5, 0)", "distance_to_the_next_valence_band_eV": 0.07}, "structure": {"cell": {"a": 4.391, "c": 13.595}, "sites": [["Rb", "2a", 0, 0, 0], ["K", "2a", 0, 0, 0.2884], ["Cd", "2a", 0, 0, 0.6442], ["F", "2a", 0, 0, 0.4811], ["F", "2a", 0, 0, 0.8057], ["F", "4b", 0, 0.5, 0.1489]], "relaxed_in": "r²SCAN", "starting_structure": "a calculated one from the Alexandria database"}, "ground_state": {"method": "r²SCAN", "program": "dft", "energy_above_hull_meV_per_atom": 20, "magnetic_order": "none"}, "notes_on_the_results": {"notes": ["Holes, whose edge lies at the zone-boundary point k = (0.5, 0.5, 0): 0.94 mₑ in the ab plane and 1300 along c, with a harmonic mean of 1.40. Their density-of-states mass, with all bands and valleys, is 3.23 mₑ. At the edge's own wavevector, the next band lies 0.14 eV lower. Among the states within 0.1 eV of the edge, that vertical distance falls to about 0.07 eV."]}, "run_times": {"this_property": ["r²SCAN single point with band energies, 4 runs (7 atoms, 64 k-points): from 3 s (bands at 1 k-point) to 30 s (bands at 200 k-points) on 4 vCPUs, summing to 65 s.", "r²SCAN single point with band energies, 2 runs (7 atoms, 64 k-points, bands at 320 k-points): 8 to 19 s each on 16 vCPUs (Intel Xeon).", "BoltzTraP2, band interpolation and Boltzmann transport (7 atoms, 3 bands, 407 irreducible k-points): 4 s on 4 vCPUs (Intel Xeon).", "Together these used 12 vCPU-minutes."]}}